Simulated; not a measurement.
{"property": "formation energy and charge levels of a defect in a 2D semiconductor or insulator", "host": "monolayer SnSe₂ (1T)", "formula": "SnSe2", "defect": "Ga on a site of Sn beside an adatom of H", "symbol": "Ga_Sn–H_ad", "series": ["Atoms on a site of Sn, beside an adatom of H, in monolayer SnSe₂, with what is put in changing", "Monolayers with Ga on the site of a cation beside H as an adatom, with the host changing"], "method": "Plane-wave PAW DFT in our DFT code, on a free-standing monolayer that repeats only in its plane, with no symmetry and no vibrations. r²SCAN+rVV10 made 107 rough relaxations in a cell of 36 sites at one k-point, from different sites, remade bonds, random moves and net spins, and from the lowest neutral shapes among 120 relaxations in a learned potential. The search had no starts from the learned potential PET-MAD. In 3,051 other cases its starts gave a neutral form over 0.1 eV (4% of a typical gap) below the other first starts' in 1.0%, and such a form of another defect in 2.4%. That test covered only neutral states. r²SCAN+rVV10 relaxed the lowest few at each charge in the main cell of 108 sites at Γ, and HSE06, which has no dispersion here, relaxed the lowest few of those, and each charge's shape at the next. r²SCAN+rVV10 also tried HSE06's lowest. rev-vdW-DF2 relaxed only r²SCAN+rVV10's lowest, or failing that HSE06's. Each of these three functionals has its own lattice, which is held. Forces were brought under 0.025 eV/Å. The charges from −2 to +2 were tried. The screened hybrid is a single point on HSE06's structure. It is r²SCAN with a share of exact exchange that follows the sheet's calculated screening, from 10% at short range to 100% at long range. Spin–orbit coupling is only in the values that name it, which are single points with any moment along the normal. Each listed charge's lowest state in the main cell was tested by our DFT code's search for lower electronic states. A charged cell is corrected to a lone defect by our own form of the dielectric-slab correction (after Komsa and others, Phys. Rev. X 4, 031044), with r²SCAN+rVV10's static polarisabilities and the far atoms' potentials.", "lab_check_and_known_error": "This kind missed its lab check for levels, sites and ionisation energies, and passed it for the type of doping. The levels were measured by tunnelling in Mo and W dichalcogenides on substrates, while these sheets are free, and are themselves uncertain by 0.1 to 0.35 eV. With spin–orbit shifts added, HSE06's one-electron levels missed 21 measured depths by 0.30 eV on average (14% of the gap, against a mark of 10%), mostly by being shallower, and ordered 87% of clearly different pairs rightly. Its charge transition levels missed 12 by 0.29 eV (15%), the screened hybrid's by 0.27 (14%), and both ordered only 55% rightly. HSE06 had the measured type of doping in 24 of 26 cases, and the site, shape or spin in 10 of 14, some of them measured on thicker crystals, and two hosts' ionisation energies missed by 3% on average. Before doubtful measurements were set aside those were 25 of 29, 10 of 15 and, for three hosts, 6%. No formation energy was checked against a measurement. In r²SCAN+rVV10, and mostly in Mo and W dichalcogenides, a cell about twice as large moved formation energies and levels by 0.02 eV on average (under 1% of the mean energy or gap), though a shallow carrier's can move by 0.2. In that functional VASP repeated 49 formation energies to 0.02 eV on average (0.7% of their mean size), and 99 levels to under 0.01 eV (0.3% of the gap). In 59 cases from across this kind, a search with three times the starts found an HSE06 state that was over 0.1 eV lower (4% of a typical gap) at 10 of 195 charges, by up to 0.85 eV, though at none in a Mo or W dichalcogenide.", "definitions": "A defect counts as named while its guests stay near their sites and no other atom leaves its own by most of a bond. Other defects of the same atoms, such as swaps, weren't searched in full. Charge transition levels are thermodynamic, between the lowest shapes and spins found at each charge, and include the weakly screened energy of charging a sheet in vacuum. Of the band gaps, only the screened hybrid's and G₀W₀'s have that energy too, so a level just beyond another method's edge (a negative depth) can be inside a free sheet's gap. The screened hybrid's depths can be a few tenths of an eV too large, as its gap is mostly wider than G₀W₀'s and lacks spin–orbit coupling. A substrate or a dielectric would narrow the gap, and make donors and acceptors shallower. A carrier spreads over the cell if its mean weight on the outer half of the atoms is over 60% of that on all. A charge that is only such a carrier isn't counted, and a method that doesn't hold a charge has no value for its levels. A defect that is positive at mid-gap acts as a donor, and one that is negative as an acceptor, while a neutral one may still be a deep trap. There two charges are given where a level lies within 0.1 eV, and a neutral defect's spread carrier counts as given up. The screening length is 2π times the in-plane polarisability. One-electron levels are Kohn–Sham eigenvalues above that method's valence band, aligned by the far atoms with no charge correction. They're among the ten bands on either side of the last filled one, less those that spread over the cell. Without spin or spin–orbit coupling each holds two electrons. HSE06's solid reservoirs have r²SCAN+rVV10's cells, which are scaled to its own minimum unless they hold layers, chains or molecules. In a limit that is rich in one of the host's elements, the monolayer sets the other's, and no further compound is considered. A method in which the monolayer is unstable against its elements has no such limits. Heights count from the bent sheet, and nearest atoms are in Å from the defect's middle, with z along the normal. Moments are Hirshfeld's. A small v is a vacancy.", "notes": ["At the charge -1, r²SCAN+rVV10 didn't hold a further electron at the defect.", "At the charge -2, r²SCAN+rVV10 didn't hold a further electron at the defect."], "host_values": {"lattice_constants_Å": {"HSE06": [3.823], "r²SCAN+rVV10": [3.815], "rev-vdW-DF2": [3.848]}, "bonds_in_HSE06_Å": {"Sn–Se": [2.7]}, "band_gap_eV": {"HSE06": 1.52, "screened hybrid": 2.36, "r²SCAN+rVV10": 1.1, "rev-vdW-DF2": 0.71, "r²SCAN+rVV10 with spin–orbit coupling": 1.08, "G₀W₀ from r²SCAN, on HSE06's structure": 2.19}, "valence_band_from_the_vacuum_eV": {"HSE06": -6.58, "screened hybrid": -7.05, "r²SCAN+rVV10": -6.34, "rev-vdW-DF2": -6.17, "r²SCAN+rVV10 with spin–orbit coupling": -6.29}, "static_screening_length_in_r²SCAN+rVV10_Å": 57.8, "carriers_trapped_by_the_perfect_sheet": {"about": "In the same cells and methods, the sheet with no defect was searched for a pair of holes or of electrons that traps itself, from joined atoms and broken bonds, and in HSE06 for a single carrier, from a few distortions. A positive depth means that they are lower trapped than in the band, and a negative one that the state is metastable. No barrier to trapping was calculated, and none of this was checked against a measurement.", "states": [{"carriers": "two holes", "structure_in_HSE06": "Of the host's atoms, these have drawn together: Se–Se from 3.82 to 2.39 Å. Of the host's atoms, these have drawn apart: Se–Sn from 2.70 to 3.85 Å (×2). The sheet bends by 0.2 Å across the cell.", "transition": "(+2/0)", "above_the_valence_band_eV": {"HSE06": -0.08, "screened hybrid": 0.24, "r²SCAN+rVV10": -0.44}}]}, "formation_energy_eV_per_formula_unit": {"HSE06": -1.22, "r²SCAN+rVV10": -1.11, "rev-vdW-DF2": -0.81}}, "formation_energy_when_neutral_eV": {"from solid Ga (Cmce), H₂ gas and α-Sn": {"HSE06": -0.06, "r²SCAN+rVV10": 0.1, "rev-vdW-DF2": 0.1}, "on the two limits": "They are lower bounds, since a guest's own compounds with the host's elements may form first, which can raise them by several eV.", "Sn-rich, with Ga from solid Ga (Cmce) and H from H₂ gas": {"HSE06": -0.06, "r²SCAN+rVV10": 0.1, "rev-vdW-DF2": 0.1}, "Se-rich, with Ga from solid Ga (Cmce) and H from H₂ gas": {"HSE06": -1.27, "r²SCAN+rVV10": -1.01, "rev-vdW-DF2": -0.71}}, "energy_to_part_it_into_its_two_neutral_defects_eV": {"HSE06": 1.68, "r²SCAN+rVV10": 1.47, "rev-vdW-DF2": 1.05}, "charge_with_the_Fermi_level_at_mid_gap": {"HSE06": "0", "screened hybrid": "0", "r²SCAN+rVV10": "0", "rev-vdW-DF2": "0"}, "charges_stable_within_the_gap": {"HSE06": [2, 0], "screened hybrid": [2, 0]}, "charge_transition_levels": [{"transition": "(+2/+1)", "from_the_vacuum_eV": {"HSE06": -5.95, "screened hybrid": -6.14, "r²SCAN+rVV10": -6.23, "rev-vdW-DF2": -6.12, "r²SCAN+rVV10 with spin–orbit coupling": -6.23}, "above_the_valence_band_eV": {"HSE06": 0.62, "screened hybrid": 0.91, "r²SCAN+rVV10": 0.11, "rev-vdW-DF2": 0.05, "r²SCAN+rVV10 with spin–orbit coupling": 0.07}, "below_the_conduction_band_eV": {"HSE06": 0.9, "screened hybrid": 1.46, "r²SCAN+rVV10": 0.99, "rev-vdW-DF2": 0.66, "r²SCAN+rVV10 with spin–orbit coupling": 1.01}, "notes_on_the_results": {"caution": ["In HSE06 the charge +1 is never the lowest (negative U)."]}}, {"transition": "(+1/0)", "from_the_vacuum_eV": {"HSE06": -6.45, "screened hybrid": -6.53, "r²SCAN+rVV10": -6.44, "rev-vdW-DF2": -6.32, "r²SCAN+rVV10 with spin–orbit coupling": -6.42}, "above_the_valence_band_eV": {"HSE06": 0.12, "screened hybrid": 0.51, "r²SCAN+rVV10": -0.1, "rev-vdW-DF2": -0.14, "r²SCAN+rVV10 with spin–orbit coupling": -0.13}, "below_the_conduction_band_eV": {"HSE06": 1.4, "screened hybrid": 1.85, "r²SCAN+rVV10": 1.21, "rev-vdW-DF2": 0.86, "r²SCAN+rVV10 with spin–orbit coupling": 1.21}, "notes_on_the_results": {"caution": ["In HSE06 the charge +1 is never the lowest (negative U)."]}}, {"transition": "(+2/0)", "from_the_vacuum_eV": {"HSE06": -6.2, "screened hybrid": -6.34, "r²SCAN+rVV10": -6.33, "rev-vdW-DF2": -6.22, "r²SCAN+rVV10 with spin–orbit coupling": -6.33}, "above_the_valence_band_eV": {"HSE06": 0.37, "screened hybrid": 0.71, "r²SCAN+rVV10": 0.0, "rev-vdW-DF2": -0.04, "r²SCAN+rVV10 with spin–orbit coupling": -0.03}, "below_the_conduction_band_eV": {"HSE06": 1.15, "screened hybrid": 1.65, "r²SCAN+rVV10": 1.1, "rev-vdW-DF2": 0.76, "r²SCAN+rVV10 with spin–orbit coupling": 1.11}}], "agreement_of_the_methods": "HSE06, r²SCAN+rVV10 and rev-vdW-DF2 all put the formation energy from the elements within 0.15 eV of zero. HSE06, screened hybrid, r²SCAN+rVV10 and rev-vdW-DF2 agree on its charge at mid-gap. From the vacuum, the 4 functionals' (+2/+1) levels span 0.28 eV, or 18% of HSE06's gap. From the vacuum, the 4 functionals' (+1/0) levels span 0.21 eV, or 14% of HSE06's gap. From the vacuum, the 4 functionals' (+2/0) levels span 0.14 eV, or 9% of HSE06's gap.", "states": [{"charge": 2, "method": "HSE06", "net_spin_μB": 0, "structure": "One Se lies 0.17 Å beyond the sheet's outer plane of atoms, bridging two atoms, with 1 Se at 2.32 Å and 1 Ga at 2.39 Å. One Ga lies 0.63 Å along the normal and 0.17 Å sideways from a site of Sn, with 4 Se at 2.40 (×2) and 2.42 (×2) Å. From it, that site's other neighbours are 2 Se at 3.42 and 3.78 Å. One H lies 0.87 Å beyond the sheet's outer plane of atoms, leaning from its nearest atom, with 1 Se at 1.48 Å. A site of Se is empty, and around it Sn–Sn is 4.33 Å, against 3.82 Å in the perfect sheet. The two sites are 2.71 Å apart. The sheet bends by 0.3 Å across the cell. The Ga and the H are 5.18 Å apart.", "Bader_charges_e": ["Se -0.34", "Ga +1.10", "H -0.05"], "one_electron_levels_in_the_gap_eV": {"HSE06": [], "r²SCAN+rVV10 with spin–orbit coupling": []}, "charge_correction_eV": 2.23, "nearest_atoms": ["Se 1.24 0.24 1.79", "Ga 0.82 -0.09 -0.54", "H -2.75 -2.15 2.59", "Se -1.55 -1.46 2.07", "Se 2.99 -1.28 1.82", "Se 0.65 -2.37 -1.29", "Se -1.25 0.85 -1.36", "Se 2.70 0.88 -1.70", "Se -5.19 -1.31 1.71", "Se -3.22 -4.73 1.72", "Sn -1.47 3.22 -0.17", "Sn -3.24 -0.23 0.26", "Sn -1.27 -3.57 0.28", "Sn 2.86 3.19 -0.35", "Sn -5.09 -3.55 0.13", "Se 2.62 5.18 1.42", "Se -1.19 5.22 1.51", "Se 0.67 4.07 -1.56", "Se 4.51 2.08 1.40", "Se -3.10 2.07 1.62", "Sn 2.61 -3.53 0.14", "Sn 4.65 -0.21 -0.06", "Se -3.10 -2.40 -1.31"], "next_states_found": [{"higher_by_eV": {"HSE06": 0.04}, "net_spin_μB": 0, "structure": "One Se lies 0.20 Å beyond the sheet's outer plane of atoms, bridging two atoms, with 1 Se at 2.33 Å and 1 Ga at 2.41 Å. One Ga lies 0.60 Å along the normal and 0.20 Å sideways from a site of Sn, with 4 Se at 2.41 Å. From it, that site's other neighbours are 2 Se at 3.44 and 4.03 Å. One H lies 1.92 Å along the normal and 1.33 Å sideways from a site of Sn, with 1 Se at 1.50 Å. A site of Se is empty, and around it Sn–Sn is 4.34 Å, against 3.82 Å in the perfect sheet. The two sites are 2.70 Å apart. The sheet bends by 0.3 Å across the cell. The Ga and the H are 3.00 Å apart."}, {"higher_by_eV": {"HSE06": 0.16}, "net_spin_μB": 0, "structure": "One Ga lies 0.70 Å along the normal and 0.40 Å sideways from a site of Sn, with 4 Se at 2.41, 2.43 (×2) and 2.45 Å. From it, that site's other neighbours are 2 Se at 3.62 and 4.07 Å. One H lies 1.11 Å beyond the sheet's outer plane of atoms, leaning from its nearest atom, with 1 Se at 1.47 Å. Of the host's atoms, these have drawn together: Se–Se from 3.82 to 2.37 Å. Of the host's atoms, these have drawn apart: Se–Sn from 2.70 to 3.75 Å. The sheet bends by 0.4 Å across the cell. The Ga and the H are 5.05 Å apart."}]}, {"charge": 1, "method": "HSE06", "net_spin_μB": 1, "structure": "One Ga lies 0.73 Å along the normal and 0.39 Å sideways from a site of Sn, with 4 Se at 2.42 (×2), 2.44 and 2.46 Å. From it, that site's other neighbours are 2 Se at 3.59 and 3.76 Å. One H lies 1.06 Å beyond the sheet's outer plane of atoms, leaning from its nearest atom, with 1 Se at 1.47 Å. The sheet bends by 0.3 Å across the cell. The Ga and the H are 5.03 Å apart.", "largest_moments_μB": ["Se 0.57", "Se 0.19"], "Bader_charges_e": ["Ga +1.11", "H -0.04"], "one_electron_levels_in_the_gap_eV": {"HSE06": ["0.97: down, empty, 89% on Se, 11% on Sn"], "r²SCAN+rVV10 with spin–orbit coupling": ["0.32: empty"]}, "charge_correction_eV": 0.56, "nearest_atoms": ["Ga 1.60 0.88 -0.76", "H -1.60 -0.88 2.70", "Se -0.68 -0.14 1.82", "Se 2.92 0.16 1.19", "Se -0.49 2.06 -1.17", "Se 3.25 2.22 -1.91", "Se 1.17 -1.29 -1.74", "Se -2.56 -3.42 1.61", "Se 1.49 3.71 1.71", "Sn -0.68 -2.32 0.02", "Se -4.53 -0.08 1.73", "Sn -2.59 1.04 0.27", "Sn 5.10 1.07 -0.22", "Sn 3.15 -2.25 -0.14", "Sn 3.19 4.36 -0.25", "Sn -0.60 4.42 0.20", "Se 1.28 -3.34 1.50", "Sn -4.50 -2.28 0.11", "Se 5.07 -1.17 -1.70"], "next_states_found": [{"higher_by_eV": {"HSE06": 0.02}, "net_spin_μB": 1, "structure": "One Se lies 0.15 Å beyond the sheet's outer plane of atoms, bridging two atoms, with 1 Se at 2.32 Å and 1 Ga at 2.39 Å. One Ga lies 0.65 Å along the normal and 0.18 Å sideways from a site of Sn, with 4 Se at 2.39 and 2.41 (×3) Å. From it, that site's other neighbours are 2 Se at 3.42 and 3.80 Å. One H lies 0.85 Å beyond the sheet's outer plane of atoms, leaning from its nearest atom, with 1 Se at 1.48 Å. A site of Se is empty, and around it Sn–Sn is 4.31 Å, against 3.82 Å in the perfect sheet. The two sites are 2.71 Å apart. The sheet bends by 0.2 Å across the cell. The Ga and the H are 5.19 Å apart."}, {"higher_by_eV": {"HSE06": 0.04}, "net_spin_μB": 1, "structure": "One Ga lies 0.74 Å along the normal and 0.39 Å sideways from a site of Sn, with 4 Se at 2.42 (×3) and 2.46 Å. From it, that site's other neighbours are 2 Se at 3.77 and 3.93 Å. One H lies 1.69 Å along the normal and 1.11 Å sideways from a site of Sn, with 1 Se at 1.47 Å. The sheet bends by 0.3 Å across the cell. The Ga and the H are 2.85 Å apart."}]}, {"charge": 0, "method": "HSE06", "net_spin_μB": 0, "structure": "One Ga lies 0.31 Å along the normal and 0.33 Å sideways from a site of Sn, with 5 Se at 2.44, 2.57 (×2) and 2.60 (×2) Å. From it, that site's other neighbours are 1 Se at 3.43 Å. One H lies 1.03 Å beyond the sheet's outer plane of atoms, leaning from its nearest atom, with 1 Se at 1.47 Å. The Ga and the H are 4.88 Å apart.", "Bader_charges_e": ["Ga +1.15", "H -0.04"], "one_electron_levels_in_the_gap_eV": {"HSE06": [], "r²SCAN+rVV10 with spin–orbit coupling": ["0.04 (×2): filled"]}, "nearest_atoms": ["Ga 1.68 0.96 -0.31", "H -1.68 -0.96 2.67", "Se -0.62 -0.36 1.85", "Se 3.40 1.95 -1.73", "Se 1.46 2.88 1.43", "Se 3.24 -0.19 1.44", "Se 1.31 -1.32 -1.42", "Se -0.48 1.78 -1.44", "Se -4.38 -0.30 1.62", "Se -2.45 -3.66 1.64", "Sn -2.44 0.81 0.10", "Sn -0.51 -2.54 0.12", "Sn 3.33 4.11 -0.08", "Sn 5.23 0.81 -0.08", "Sn 3.29 -2.45 0.02", "Sn -0.47 4.06 0.00", "Sn -4.35 -2.53 0.08", "Se -2.42 3.02 1.61", "Se -2.41 -1.41 -1.43"], "next_states_found": [{"higher_by_eV": {"HSE06": 0.03}, "net_spin_μB": 0, "structure": "One Ga lies 0.34 Å along the normal and 0.32 Å sideways from a site of Sn, with 5 Se at 2.44, 2.56 (×2) and 2.62 (×2) Å. From it, that site's other neighbours are 1 Se at 3.74 Å. One H lies 1.79 Å along the normal and 1.14 Å sideways from a site of Sn, with 1 Se at 1.48 Å. The sheet bends by 0.1 Å across the cell. The Ga and the H are 2.62 Å apart."}, {"higher_by_eV": {"HSE06": 0.04}, "net_spin_μB": 0, "structure": "One Ga lies 0.63 Å along the normal and 0.31 Å sideways from a site of Sn, with 4 Se at 2.41, 2.45 and 2.49 (×2) Å. From it, that site's other neighbours are 2 Se at 3.30 and 3.51 Å. One H lies 0.99 Å beyond the sheet's outer plane of atoms, leaning from its nearest atom, with 1 Se at 1.47 Å. The sheet bends by 0.2 Å across the cell. The Ga and the H are 4.96 Å apart."}]}], "lowest_neutral_shapes_of_the_search": [{"method": "r²SCAN+rVV10, roughly, in the small cell", "above_the_lowest_eV": 0.0, "net_spin_μB": 0, "structure": "One Ga lies 0.31 Å along the normal and 0.31 Å sideways from a site of Sn, with 5 Se at 2.44, 2.55, 2.58 (×2) and 2.64 Å. From it, that site's other neighbours are 1 Se at 3.37 Å. One H lies 1.04 Å beyond the sheet's outer plane of atoms, leaning from its nearest atom, with 1 Se at 1.47 Å. The Ga and the H are 4.84 Å apart."}, {"method": "r²SCAN+rVV10, roughly, in the small cell", "above_the_lowest_eV": 0.01, "net_spin_μB": 0, "structure": "One Ga lies 0.36 Å along the normal and 0.31 Å sideways from a site of Sn, with 5 Se at 2.43, 2.56 (×2) and 2.63 (×2) Å. From it, that site's other neighbours are 1 Se at 3.71 Å. One H lies 1.77 Å along the normal and 1.13 Å sideways from a site of Sn, with 1 Se at 1.48 Å. The Ga and the H are 2.60 Å apart."}, {"method": "r²SCAN+rVV10, roughly, in the small cell", "above_the_lowest_eV": 0.06, "net_spin_μB": 0, "structure": "One Ga lies 0.61 Å along the normal and 0.31 Å sideways from a site of Sn, with 4 Se at 2.42, 2.47 (×2) and 2.51 Å. From it, that site's other neighbours are 2 Se at 3.21 and 3.74 Å. One H lies 1.65 Å along the normal and 1.10 Å sideways from a site of Sn, with 1 Se at 1.48 Å. The Ga and the H are 2.68 Å apart."}], "run_times": ["r²SCAN+rVV10 single point in our DFT code (36 atoms): 18 s on 4 vCPUs (AMD EPYC).", "r²SCAN+rVV10 rough relaxations of the search, up to eight in turn, in our DFT code, 18 runs (37 atoms): 119 to 1,639 s each on 4 vCPUs (AMD EPYC 9755).", "relaxations with a learned potential, and not DFT (37 atoms): 7 s on one shared H100.", "r²SCAN+rVV10 single point in our DFT code, 5 runs (108 to 109 atoms): 64 to 293 s each on 16 vCPUs (AMD EPYC, AMD EPYC 9755).", "r²SCAN+rVV10 relaxation in our DFT code, 19 runs (109 atoms): 285 to 792 s each on 16 vCPUs (AMD EPYC 9755).", "HSE06 single point in our DFT code (108 atoms): 17 s on one H200.", "HSE06 relaxation in our DFT code, 12 runs (109 atoms): 18 to 79 s each on one H100.", "HSE06 search for a lower electronic state in our DFT code, 6 runs (109 atoms): 48 to 83 s each on one H100.", "r²SCAN+rVV10 search for a lower electronic state in our DFT code, 4 runs (109 atoms): 452 to 802 s each on 16 vCPUs (AMD EPYC 9755).", "screened hybrid single point in our DFT code (108 atoms): 58 s on one H200.", "screened hybrid single point with a search for a lower electronic state in our DFT code, 3 runs (109 atoms): 68 to 168 s each on one H100.", "rev-vdW-DF2 single point in our DFT code (108 atoms): 41 s on 16 vCPUs (AMD EPYC).", "rev-vdW-DF2 relaxation with a search for a lower electronic state in our DFT code, 3 runs (109 atoms): 229 to 728 s each on 16 vCPUs (AMD EPYC 9755).", "r²SCAN+rVV10 spin–orbit single point in our DFT code (108 atoms): 20 s on one H200.", "r²SCAN+rVV10 spin–orbit single point with a search for a lower electronic state in our DFT code, 3 runs (109 atoms): 16 to 54 s each on one H100.", "r²SCAN+rVV10 search for a lower electronic state in our DFT code, in which at least one calculation stopped for want of memory, 2 runs (109 atoms): 472 to 482 s each on 16 vCPUs (AMD EPYC 9755).", "r²SCAN+rVV10 search for a lower electronic state in our DFT code, 2 runs (109 atoms): 15 to 16 s each on one H100."]}